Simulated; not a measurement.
{"formula": "TaMn2", "space_group": "P6_3/mmc", "property": "relaxed structure and ground state", "method": {"name": "rev-vdW-DF2", "program": "VASP 6.6.1", "in_general": "The crystal is relaxed with density functional theory in VASP, a plane-wave PAW code, using rev-vdW-DF2, a nonlocal van der Waals functional, with spin. DFT starts from a learned potential's guess (PET-MAD or PET-OMat) where that lies near the starting structure, and from the starting structure too where the guess goes far. A few collinear magnetic orders are tried wherever a moment survives, and the relaxation keeps the starting symmetry unless such an order lowers it. All this is at 0 K, for perfectly ordered crystals, without zero-point energy, spin–orbit coupling or a Hubbard U. VASP gives the energies, forces and stresses, and our own optimiser moves the atoms and the cell, with the stress corrected for the finite cutoff.", "caveats": ["This functional's exchange is a GGA's, which makes a magnetic insulator's gap far too narrow, or closes it. In our test rev-vdW-DF2 gave NiCl₂ 1.0 eV, where HSE06 gave 4.2."]}, "notes": ["This functional's exchange is a GGA's, which makes a magnetic insulator's gap far too narrow, or closes it. In our test rev-vdW-DF2 gave NiCl₂ 1.0 eV, where HSE06 gave 4.2."], "values": {"volume_Å3_per_atom": 12.93, "density_g_per_cm3": 12.45, "formation_energy_eV_per_atom": -0.265, "band_gap_eV": 0.0, "magnetic_order": "antiferromagnetic", "net_spin_moment_μB_per_formula_unit": 0.0, "largest_atomic_spin_moment_μB": 0.8}, "structure": {"cell": {"a": 4.773, "c": 7.863}, "sites": [["Ta", "4f", "1/3", "2/3", 0.0637], ["Mn", "2a", 0, 0, 0], ["Mn", "6h", 0.8281, 0.6562, 0.25]], "relaxed_in": "rev-vdW-DF2", "starting_structure": "a calculated one from the Materials Project", "before_relaxation": {"space_group": "P6_3/mmc", "cell": {"a": 4.952, "c": 7.869}, "sites": [["Ta", "4f", "1/3", "2/3", 0.0603], ["Mn", "2a", 0, 0, 0], ["Mn", "6h", 0.8301, 0.6602, 0.25]]}}, "notes_on_the_results": {"notes": ["Relaxed TaMn₂: space group P6_3/mmc, 12 atoms in the primitive cell, 12.93 Å³ per atom, 12.45 g/cm³", "Neighbours: Ta has 12 Mn at 2.80 Å and 4 Ta at 2.93 Å. Mn1 has 6 Mn at 2.43 Å and 6 Ta at 2.80 Å [icosahedron]. Mn2 has 6 Mn (2 at 2.31, 2 at 2.43 and 2 at 2.46 Å) and 6 Ta at 2.80 Å [icosahedron].", "Formation energy: −0.265 eV per atom, from bcc Ta (space group Im-3m) and antiferromagnetic γ-Mn (space group I4/mmm, not its usual form).", "Magnetism: undecided, since the lowest states are too close to rank with confidence. One has a net moment of 0.4 μB per formula unit, and the results here are for another, which is antiferromagnetic, with no net moment. Spins are opposed in 2/3 of the Mn2–Mn2 pairs at 2.31 Å and in none of the Mn1–Mn2 pairs at 2.43 Å. The moments within atomic spheres, whose radii are about 0.4 of each atom's shortest bond and so grow with it, are Mn1 ±0.80; Mn2 ±0.60 and ±0.47 μB. DFT often gives a metal weak moments that the real one lacks, so these may not be real.", "This is the lowest state found from 35 collinear starts. On the structure relaxed from parallel spins, rougher runs with fewer k-points give the states these energies in meV per Mn, by the share of Mn2–Mn2 pairs that are opposed: this order (2/3 at 2.31 Å), −3.7; parallel (0.4 μB on only 1/4 of the Mn), −0.2; parallel (0.3 μB on only 1/4 of the Mn), −0.2; no moments, 0. With each relaxed and with the full k-points, this state lies 5.4 meV per Mn below the state without moments. The list leaves out further states, from 0.0 up.", "This order strains the crystal by up to 0.2% and shifts atoms by up to 0.02 Å, which is averaged out in the structure above.", "Band gap (rev-vdW-DF2): none, so it is a metal. The density of states at the Fermi level, averaged over about 0.1 eV, is 1.22 per eV per atom."]}, "run_times": {"this_calculation": ["VASP, rev-vdW-DF2 single point, 35 runs (12 atoms): from 2.6 min (48 k-points, spin-polarised, light settings) to 22 min (196 k-points, spin-polarised, light settings) on 16 vCPUs, summing to 4.4 h.", "VASP, rev-vdW-DF2 single point, 8 runs (24 atoms, spin-polarised): from 11 min (96 k-points, light settings) to 62 min (250 k-points) on 32 vCPUs, summing to 3.8 h.", "The learned potential PET-OMat, finite-difference Hessian to precondition DFT's relaxation, 8 runs: from 8 s (12 atoms) to 17 s (24 atoms) on 4 vCPUs, summing to 99 s.", "VASP, rev-vdW-DF2 relaxation, 5 runs (12 atoms): from 7.7 min (196 k-points, 4 steps) to 52 min (144 k-points, spin-polarised, 8 steps) on 16 vCPUs, summing to 2.3 h.", "VASP, rev-vdW-DF2 relaxation, 3 runs (24 atoms, spin-polarised): from 83 min (72 k-points, 7 steps) to 2.1 h (60 k-points, 12 steps) on 32 vCPUs, summing to 5.6 h.", "VASP, rev-vdW-DF2 single point with band energies (24 atoms, 160 k-points, bands at 102 k-points, spin-polarised): 60 min on 32 vCPUs (AMD EPYC).", "Together these used 439 vCPU-hours."]}}